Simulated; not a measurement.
{"formula": "CsRbRuO4", "space_group": "P2_1/m", "property": "Bader charges", "method": {"name": "r²SCAN, with Bader's analysis of the density", "program": "our DFT code", "known_error": "In our tests on over 100 crystals, our DFT code's and VASP's mean charges of an element differed by 0.01 e in the median, and by about 0.3 e at most, in perchlorates, where our DFT code's match a calculation with all the electrons."}, "notes": ["Sites are numbered by element in the order of the structure's list, and are given only where an element's atoms differ by 0.05 e or more.", "A Bader charge is not an oxidation state: in a salt it's usually smaller, and in an alloy it also counts how the atoms share the space.", "Our own script averages the atoms' charges, and gives any maximum of the density on a bond between two like atoms of a non-metal or metalloid to those atoms.", "The remaining notes are on the crystal's structure and ground state.", "r²SCAN can choose the wrong magnetic order, or give one to a crystal that really has none."], "caution": "The crystal's structure or ground state is in some doubt; see the notes after the results.", "values": {"mean_charges_e": {"Cs": 0.9, "Rb": 0.87, "Ru": 2.04, "O": -0.95}, "charges_of_unlike_sites_e": {"O1": -1.0, "O2": -0.95, "O3": -0.93}, "mean_basin_volumes_Å3": {"Cs": 34.9, "Rb": 25.5, "Ru": 12.9, "O": 18.5}}, "structure": {"cell": {"a": 5.786, "b": 6.291, "c": 8.424, "beta": 106.17}, "sites": [["Cs", "2e", 0.1581, 0.25, 0.1243], ["Rb", "2e", 0.792, 0.25, 0.4852], ["Ru", "2e", 0.4006, 0.25, 0.7448], ["O", "2e", 0.3086, 0.25, 0.5219], ["O", "2e", 0.7188, 0.25, 0.8047], ["O", "4f", 0.276, 0.0172, 0.8038]], "relaxed_in": "r²SCAN", "starting_structure": "a calculated one from the Alexandria database"}, "ground_state": {"method": "r²SCAN", "program": "our DFT code", "energy_above_hull_meV_per_atom": 19, "magnetic_order": "antiferromagnetic"}, "notes_on_the_results": {"notes": ["The remaining notes are on the crystal's structure and ground state.", "Without a U, the gap in r²SCAN of a compound with moments on an open d shell can be several times too narrow.", "The ground state leaves out spin–orbit coupling, which is strong on Ru, and can change or remove the moments, and with them the order and any gap."]}, "run_times": {"this_property": ["Our DFT code, r²SCAN single point with Bader charges (28 atoms, 80 k-points, spin-polarised): 1.9 min on 16 vCPUs (Intel Xeon)."]}}